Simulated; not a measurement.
{"case": "Ge in place of Si at the interface of SiO₂ on Si(001), model with a dimer", "method": "The results below are calculated by density functional theory, and not measured. Each follows the name of its functional. The learned potential PET-MAD relaxed 278 starting structures. From its lowest, r²SCAN in our DFT code (PAW, 500 eV, Gaussian smearing of 0.1 eV) relaxed 19 to 0.02 eV/Å on a shifted 3×3 k-mesh, and gave the listed sites' values on 6×6. The slab has a dipole correction. Its two ends are held, at the distance that PET-MAD's relaxation or else the clean cell gave, unless r²SCAN's stress across it was over 0.3 GPa and so reset that. HSE06, also in our DFT code, ran on the whole cell at r²SCAN's structures. Its value is its difference from r²SCAN on 3×3, added to r²SCAN's. Taking that on 2×2 instead moves the energies and shifts that are given by up to 0.01 eV. For the lower density, only each region's lowest site, and any undistorted rival of a distorted one, were relaxed again by r²SCAN in a wider cell, with spin where they had it and values on 2×2. The meshes leave a change of under about 0.03 eV between the densities unresolved. A site has spin only where a moment is given. Nothing has spin–orbit coupling.", "check_against_measurements": "This method failed its check against measurements: at Si/SiO₂, r²SCAN missed six segregation energies from silicon's interior by 0.46 eV (root mean square), binding all five donors and acceptors 0.4 to 0.5 eV too weakly, and HSE06 did no better. Four energies that involve the oxide's interior put the dopant 2.5 to 4.6 eV too high there, and five potential steps missed measured changes in the band offset, mostly at unknown densities of dopant, by 1.06 eV, against 0.64 eV for guessing no change. No measurement tested the offsets themselves, which site is lowest, or any interface but SiO₂ on Si and on SiC.", "numerical_checks": "In 13 cases at insulators, r²SCAN single points in VASP came within 0.06 eV of our DFT code's for one segregation energy each and any shift, and a finer k-mesh moved those by up to 0.03 eV. A longer search found one lower site for that energy, of N by 0.18 eV, and a form of Se in Si that only a dense sheet can take.", "limits": "This is one ordered interface at 0 K, with one dopant atom in each cell. It has no steps, dislocations, vacancies, clusters or second phases, which can dominate a real sample, and nothing tests whether so much of the dopant would dissolve.", "interface": "Calculated figures here are r²SCAN's, unless another method is named. The slab has 29 Å of Si(001), at r²SCAN's lattice constant (a = 5.444 Å), under 14 Å of SiO₂. The oxide is one small network of SiO₄ tetrahedra, of about 2.2 g/cm³ on average, which stands in for the glass but repeats with the cell. The middle of its widest cage is about 2.9 Å from the nearest atom. No bond dangles, and hydrogen closes both outer faces. The cell has four Si atoms that bond both to O and to the semiconductor, with which they are counted. They lie in one plane, and of them two have one O neighbour and two have two O neighbours. One O atom bridges two of them. Two of them form a dimer. It is from 288 networks that were annealed by switching bonds under a model of springs. Of the denser ones with this bonding, the learned potential PET-MAD picked and annealed four of low energy, and r²SCAN's energies chose among those. A real interface has many local structures, and this is only one. It was relaxed in r²SCAN with its top free, and its outer atoms at both ends are held from then on. Two dozen coolings of 3 ps with PET-MAD, which began at 700 to 1900 K, all returned to it.", "definitions": "The segregation energy is that of the cell with Ge on the lowest site found at the interface, less that with it on the lowest found in one side's interior, both in place of Si. It is negative where the dopant prefers the interface, which reaches from about 3.9 Å under the boundary to 4.0 Å over it. The boundary is the height at which Si, below, meets SiO₂. The energies in sites count from that lowest site at the interface. Every cell is neutral and has one dopant, so in an interior too the dopants form a sheet. Its carriers can pass to the other side, 1 to 2 nm away, so that reference isn't a bulk crystal's at a set Fermi level. The shift, or potential step, is the rise that the dopant gives to the bands of SiO₂ against those of Si, from the electrostatic potential at each side's deep atoms. Ge was also tried in place of O or as an interstitial, with DFT only where the potential put that near the lowest. Sites that replace different atoms are compared at the chemical potentials that the crystals Si and SiO₂ set, which is the oxygen-poor limit, with silica or germania in the quartz form.", "dopant_density_in_1e14_per_cm2": 1.69, "segregation_energy_eV": {"from the interior of Si": {"r2SCAN": -0.07, "HSE06": -0.06}, "from the interior of SiO₂": {"r2SCAN": null, "HSE06": null}}, "potential_step_eV": {"r2SCAN": -0.04, "HSE06": -0.04}, "lowest_site_at_the_interface": {"relaxed_in": "r2SCAN", "place": "the second atomic layer of Si", "sort": "in place of Si", "height_over_the_boundary_A": -1.8, "neighbours": "4 Si at 2.38 to 2.42 Å", "replaces_atom": 6}, "partition_energy_eV": {"inside SiO₂ less inside Si": {"r2SCAN": null, "HSE06": null}}, "at_a_lower_density_in_r2SCAN": {"dopant_density_in_1e14_per_cm2": 0.42, "segregation_energy_eV": {"from the interior of Si": -0.07, "from the interior of SiO₂": null}, "potential_step_eV": -0.01, "neighbours_at_the_interface": "4 Si at 2.38 to 2.42 Å"}, "sites": [{"relaxed_in": "r2SCAN", "place": "the interior of Si", "sort": "in place of Si", "height_over_the_boundary_A": -12.8, "neighbours": "4 Si at 2.39 Å", "replaces_atom": 40, "counts_as_the_interface": false, "energy_eV": {"r2SCAN": 0.07, "HSE06": 0.06}}, {"relaxed_in": "r2SCAN", "place": "the sixth atomic layer of Si", "sort": "in place of Si", "height_over_the_boundary_A": -7.3, "neighbours": "4 Si at 2.39 to 2.40 Å", "replaces_atom": 23, "counts_as_the_interface": false, "energy_eV": {"r2SCAN": 0.06}}, {"relaxed_in": "r2SCAN", "place": "the third atomic layer of Si", "sort": "in place of Si", "height_over_the_boundary_A": -3.2, "neighbours": "4 Si at 2.39 to 2.41 Å", "replaces_atom": 12, "counts_as_the_interface": true, "energy_eV": {"r2SCAN": 0.05}, "potential_step_eV": {"r2SCAN": 0.0}}, {"relaxed_in": "r2SCAN", "place": "the second atomic layer of Si", "sort": "in place of Si", "height_over_the_boundary_A": -2.0, "neighbours": "4 Si at 2.35 to 2.39 Å", "replaces_atom": 5, "counts_as_the_interface": true, "energy_eV": {"r2SCAN": 0.05}, "potential_step_eV": {"r2SCAN": -0.03}}, {"relaxed_in": "r2SCAN", "place": "the second atomic layer of Si", "sort": "in place of Si", "height_over_the_boundary_A": -1.8, "neighbours": "4 Si at 2.39 to 2.40 Å", "replaces_atom": 8, "counts_as_the_interface": true, "energy_eV": {"r2SCAN": 0.01, "HSE06": 0.01}, "potential_step_eV": {"r2SCAN": -0.02, "HSE06": -0.02}}, {"relaxed_in": "r2SCAN", "place": "the second atomic layer of Si", "sort": "in place of Si", "height_over_the_boundary_A": -1.8, "neighbours": "4 Si at 2.38 to 2.42 Å", "replaces_atom": 6, "counts_as_the_interface": true, "energy_eV": {"r2SCAN": 0.0, "HSE06": 0.0}, "potential_step_eV": {"r2SCAN": -0.04, "HSE06": -0.04}}, {"relaxed_in": "r2SCAN", "place": "the first atomic layer of Si", "sort": "in place of Si", "height_over_the_boundary_A": -0.8, "neighbours": "1 O at 1.81 Å and 3 Si at 2.38 to 2.51 Å", "replaces_atom": 1, "counts_as_the_interface": true, "energy_eV": {"r2SCAN": 0.78}, "potential_step_eV": {"r2SCAN": 0.21}}, {"relaxed_in": "r2SCAN", "place": "the interior of SiO₂", "sort": "in place of O", "height_over_the_boundary_A": 5.8, "neighbours": "2 Si at 2.37 to 2.40 Å", "replaces_atom": 130, "moved_off_that_site_A": 1.1, "counts_as_the_interface": false, "energy_eV": {"r2SCAN": 3.36}, "raises_the_upper_ends_levels_against_the_lowers_by_eV": {"r2SCAN": 0.15}}, {"relaxed_in": "r2SCAN", "place": "the interior of SiO₂", "sort": "in place of Si", "height_over_the_boundary_A": 6.4, "neighbours": "4 O at 1.73 to 1.75 Å", "replaces_atom": 104, "counts_as_the_interface": false, "energy_eV": {"r2SCAN": 3.85, "HSE06": 3.76}}, {"relaxed_in": "r2SCAN", "place": "the interior of SiO₂", "sort": "in place of O", "height_over_the_boundary_A": 7.7, "neighbours": "2 Si at 2.36 to 2.40 Å", "replaces_atom": 121, "moved_off_that_site_A": 1.3, "counts_as_the_interface": false, "energy_eV": {"r2SCAN": 3.26}}, {"relaxed_in": "r2SCAN", "place": "the interior of SiO₂", "sort": "in place of Si", "height_over_the_boundary_A": 7.8, "neighbours": "4 O at 1.72 to 1.74 Å", "replaces_atom": 108, "counts_as_the_interface": false, "energy_eV": {"r2SCAN": 3.96}}], "change_in_an_electrons_potential_energy": {"about": "In r²SCAN, with the dopant on that lowest site: the median over the other atoms in slices of 4 Å, against the deep atoms of Si.", "height_over_the_boundary_A": [-29, -26, -22, -18, -14, -10, -6, -2, 2, 6, 10, 13], "eV": [0.0, 0.0, 0.0, 0.0, 0.0, 0.0, 0.0, -0.02, -0.03, -0.03, -0.04, -0.04]}, "why_null": ["For r²SCAN's segregation energy from SiO₂, HSE06's segregation energy from SiO₂, r²SCAN's partition energy, HSE06's partition energy and the lower density's energy from SiO₂: such values for the interior of SiO₂ missed measurements by 2.5 eV or more, so the calculated energies in the oxide are given only in sites."], "structures": {"about": "Cartesian positions in Å, both relaxed in r²SCAN. The doped one has the lowest site at the interface, and began from PET-MAD's relaxed structure. Atoms count from 1.", "cell": [[7.6995, 0.0, 0.0], [0.0, 7.6995, 0.0], [0.0, 0.0, 58.105]], "boundary_z": 36.54, "held_atoms": [81, 82, 83, 84, 85, 86, 87, 88, 89, 90, 91, 92, 93, 94, 95, 96, 98, 99, 109, 112, 116, 117, 118, 119, 120, 128, 148, 150, 154, 157], "clean": ["Si 3.830 1.263 35.809", "Si 3.922 6.500 35.862", "Si 7.615 1.590 35.903", "Si 0.097 6.150 36.073", "Si 5.727 1.867 34.569", "Si 5.851 5.806 34.713", "Si 1.895 1.874 34.628", "Si 1.983 5.842 34.683", "Si 5.769 3.874 33.346", "Si 5.833 7.651 33.209", "Si 1.900 7.689 33.209", "Si 1.948 3.868 33.367", "Si 3.854 3.864 31.965", "Si 3.865 7.675 31.903", "Si 0.016 7.686 31.830", "Si 0.014 3.861 31.989", "Si 3.871 1.935 30.589", "Si 3.849 5.754 30.554", "Si 0.018 1.961 30.566", "Si 0.008 5.734 30.543", "Si 5.786 1.942 29.212", "Si 5.777 5.752 29.196", "Si 1.948 1.938 29.214", "Si 1.933 5.751 29.187", "Si 5.779 3.843 27.824", "Si 5.786 0.001 27.861", "Si 1.934 0.001 27.857", "Si 1.942 3.838 27.823", "Si 3.860 3.843 26.462", "Si 3.860 0.000 26.494", "Si 0.009 0.000 26.492", "Si 0.010 3.842 26.474", "Si 3.859 1.914 25.115", "Si 3.860 5.779 25.120", "Si 0.007 1.916 25.118", "Si 0.010 5.775 25.125", "Si 5.783 1.917 23.755", "Si 5.785 5.775 23.761", "Si 1.932 1.917 23.757", "Si 1.933 5.776 23.761", "Si 5.782 3.848 22.401", "Si 5.784 7.695 22.393", "Si 1.931 7.696 22.394", "Si 1.932 3.848 22.402", "Si 3.857 3.848 21.040", "Si 3.857 7.696 21.035", "Si 0.007 7.696 21.033", "Si 0.007 3.848 21.040", "Si 3.856 1.923 19.677", "Si 3.856 5.771 19.675", "Si 0.006 1.924 19.676", "Si 0.006 5.770 19.675", "Si 5.780 1.924 18.315", "Si 5.780 5.772 18.315", "Si 1.931 1.924 18.315", "Si 1.931 5.772 18.314", "Si 5.779 3.848 16.953", "Si 5.779 7.698 16.955", "Si 1.930 7.698 16.955", "Si 1.930 3.848 16.953", "Si 3.854 3.848 15.593", "Si 3.854 7.698 15.594", "Si 0.004 7.698 15.594", "Si 0.004 3.848 15.593", "Si 3.853 1.923 14.232", "Si 3.853 5.774 14.233", "Si 0.003 1.923 14.233", "Si 0.003 5.774 14.233", "Si 5.778 1.924 12.872", "Si 5.778 5.774 12.872", "Si 1.928 1.924 12.872", "Si 1.928 5.774 12.872", "Si 5.777 3.849 11.512", "Si 5.777 7.699 11.512", "Si 1.927 7.699 11.512", "Si 1.927 3.849 11.512", "Si 3.851 3.850 10.153", "Si 3.851 7.699 10.153", "Si 0.002 7.699 10.153", "Si 0.002 3.850 10.153", "Si 3.850 1.925 8.796", "Si 3.850 5.775 8.796", "Si 0.000 1.925 8.796", "Si 0.000 5.775 8.796", "Si 5.775 1.925 7.435", "Si 5.775 5.775 7.435", "Si 1.925 1.925 7.435", "Si 1.925 5.775 7.435", "H 5.775 0.771 6.500", "H 5.775 3.079 6.500", "H 5.775 6.929 6.500", "H 5.775 4.621 6.500", "H 1.925 3.079 6.500", "H 1.925 0.771 6.500", "H 1.925 4.621 6.500", "H 1.925 6.929 6.500", "Si 1.109 3.950 45.165", "Si 5.437 2.076 50.558", "Si 6.949 4.697 50.034", "Si 6.083 6.039 40.873", "Si 1.454 1.525 43.105", "Si 0.910 3.079 47.998", "Si 0.794 5.236 39.064", "Si 4.507 4.910 42.997", "Si 0.337 2.248 38.774", "Si 6.511 1.343 41.305", "Si 6.026 1.675 47.496", "Si 2.618 6.668 44.415", "Si 4.145 6.074 49.707", "Si 3.233 1.539 38.738", "Si 3.758 6.263 38.941", "Si 2.687 3.305 50.398", "Si 4.495 6.831 46.813", "Si 5.667 4.126 45.659", "Si 3.756 2.657 41.415", "H 1.689 3.427 51.462", "H 5.934 0.977 51.385", "H 3.866 7.063 50.750", "H 0.195 5.395 50.906", "O 5.722 5.689 49.702", "O 1.626 0.108 43.859", "O 2.267 5.815 39.336", "O 0.057 1.557 42.300", "O 5.256 5.469 46.432", "O 1.645 3.619 46.664", "O 5.381 2.872 46.626", "O 0.824 3.659 39.358", "O 6.391 3.371 50.792", "O 7.639 1.843 47.582", "O 3.809 6.324 43.363", "O 2.680 1.639 42.053", "O 7.213 4.153 45.229", "O 4.766 4.022 44.323", "O 5.286 2.279 41.771", "O 5.909 5.144 42.211", "O 3.597 2.680 39.808", "O 7.659 0.040 36.420", "O 3.922 0.153 39.166", "O 1.478 2.738 44.167", "O 6.929 1.640 39.766", "O 3.807 1.986 37.297", "O 3.997 5.891 37.389", "O 3.793 6.695 48.260", "O 3.478 4.116 42.036", "O 7.508 5.894 40.150", "O 7.686 4.257 48.649", "O 0.274 5.459 37.543", "O 3.237 4.766 49.974", "O 4.905 5.593 39.848", "O 2.010 2.610 49.087", "O 5.631 0.280 46.811", "O 3.315 7.191 45.774", "O 7.456 2.463 37.278", "O 3.904 2.405 50.969", "O 5.945 7.550 41.372", "O 1.779 5.318 44.667", "O 5.423 1.689 48.990", "O 1.633 1.280 38.684"], "doped": ["Si 3.825 1.267 35.799", "Si 3.899 6.508 35.861", "Si 7.617 1.592 35.888", "Si 0.127 6.155 36.077", "Si 5.726 1.855 34.551", "Ge 5.856 5.785 34.716", "Si 1.894 1.876 34.608", "Si 1.985 5.842 34.661", "Si 5.766 3.843 33.309", "Si 5.833 7.656 33.177", "Si 1.900 7.691 33.188", "Si 1.947 3.867 33.343", "Si 3.850 3.857 31.936", "Si 3.864 7.674 31.877", "Si 0.017 7.686 31.804", "Si 0.014 3.853 31.960", "Si 3.865 1.931 30.556", "Si 3.848 5.751 30.528", "Si 0.021 1.956 30.533", "Si 0.007 5.732 30.518", "Si 5.785 1.939 29.182", "Si 5.776 5.751 29.168", "Si 1.947 1.934 29.177", "Si 1.931 5.748 29.160", "Si 5.778 3.841 27.794", "Si 5.784 -0.002 27.830", "Si 1.932 -0.004 27.824", "Si 1.941 3.837 27.790", "Si 3.860 3.842 26.429", "Si 3.860 -0.004 26.460", "Si 0.007 -0.003 26.459", "Si 0.009 3.840 26.441", "Si 3.858 1.912 25.081", "Si 3.860 5.777 25.085", "Si 0.006 1.914 25.084", "Si 0.008 5.773 25.090", "Si 5.782 1.916 23.720", "Si 5.784 5.773 23.724", "Si 1.931 1.916 23.722", "Si 1.932 5.774 23.725", "Si 5.782 3.846 22.364", "Si 5.783 7.694 22.356", "Si 1.931 7.694 22.357", "Si 1.932 3.846 22.365", "Si 3.856 3.846 21.001", "Si 3.856 7.695 20.997", "Si 0.007 7.695 20.994", "Si 0.007 3.846 21.001", "Si 3.855 1.922 19.637", "Si 3.855 5.770 19.636", "Si 0.006 1.923 19.636", "Si 0.006 5.769 19.635", "Si 5.780 1.923 18.274", "Si 5.780 5.771 18.274", "Si 1.930 1.923 18.274", "Si 1.930 5.771 18.273", "Si 5.779 3.847 16.911", "Si 5.779 7.697 16.912", "Si 1.929 7.697 16.912", "Si 1.929 3.847 16.911", "Si 3.854 3.848 15.548", "Si 3.854 7.698 15.550", "Si 0.004 7.698 15.550", "Si 0.004 3.848 15.549", "Si 3.853 1.923 14.187", "Si 3.853 5.773 14.187", "Si 0.003 1.923 14.187", "Si 0.003 5.773 14.187", "Si 5.777 1.924 12.825", "Si 5.777 5.774 12.825", "Si 1.927 1.924 12.825", "Si 1.927 5.774 12.825", "Si 5.776 3.849 11.464", "Si 5.776 7.699 11.464", "Si 1.927 7.699 11.464", "Si 1.927 3.849 11.464", "Si 3.851 3.850 10.103", "Si 3.851 7.700 10.103", "Si 0.001 7.700 10.103", "Si 0.001 3.850 10.103", "Si 3.850 1.925 8.744", "Si 3.850 5.775 8.744", "Si 0.000 1.925 8.744", "Si 0.000 5.775 8.744", "Si 5.775 1.925 7.383", "Si 5.775 5.775 7.383", "Si 1.925 1.925 7.383", "Si 1.925 5.775 7.383", "H 5.775 0.771 6.448", "H 5.775 3.079 6.448", "H 5.775 6.929 6.448", "H 5.775 4.621 6.448", "H 1.925 3.079 6.448", "H 1.925 0.771 6.448", "H 1.925 4.621 6.448", "H 1.925 6.929 6.448", "Si 1.107 3.951 45.162", "Si 5.437 2.076 50.558", "Si 6.949 4.697 50.034", "Si 6.086 6.044 40.871", "Si 1.458 1.530 43.098", "Si 0.910 3.080 47.997", "Si 0.805 5.239 39.073", "Si 4.504 4.913 42.995", "Si 0.340 2.251 38.762", "Si 6.516 1.349 41.294", "Si 6.025 1.677 47.496", "Si 2.614 6.672 44.414", "Si 4.145 6.074 49.707", "Si 3.236 1.544 38.728", "Si 3.758 6.269 38.942", "Si 2.687 3.305 50.398", "Si 4.494 6.833 46.812", "Si 5.665 4.127 45.658", "Si 3.760 2.660 41.408", "H 1.689 3.427 51.462", "H 5.934 0.977 51.385", "H 3.866 7.063 50.750", "H 0.195 5.395 50.906", "O 5.722 5.689 49.702", "O 1.625 0.114 43.857", "O 2.275 5.818 39.361", "O 0.065 1.564 42.287", "O 5.256 5.472 46.430", "O 1.644 3.620 46.662", "O 5.378 2.874 46.627", "O 0.828 3.659 39.352", "O 6.391 3.371 50.792", "O 7.637 1.845 47.580", "O 3.804 6.326 43.362", "O 2.688 1.640 42.050", "O 7.211 4.149 45.227", "O 4.763 4.024 44.321", "O 5.293 2.286 41.760", "O 5.906 5.151 42.210", "O 3.598 2.684 39.800", "O 7.674 0.044 36.412", "O 3.926 0.159 39.158", "O 1.481 2.745 44.160", "O 6.931 1.641 39.752", "O 3.807 1.992 37.286", "O 3.970 5.894 37.387", "O 3.794 6.696 48.260", "O 3.480 4.119 42.030", "O 7.514 5.893 40.156", "O 7.687 4.257 48.649", "O 0.300 5.472 37.549", "O 3.237 4.766 49.974", "O 4.915 5.600 39.837", "O 2.010 2.610 49.087", "O 5.629 0.283 46.809", "O 3.312 7.192 45.774", "O 7.461 2.467 37.264", "O 3.904 2.405 50.969", "O 5.949 7.556 41.367", "O 1.772 5.323 44.667", "O 5.423 1.689 48.990", "O 1.636 1.282 38.673"]}, "run_times": ["r²SCAN relaxation in our DFT code, 23 runs (158 to 159 atoms): 87 to 350 s each on 16 vCPUs (AMD EPYC).", "search of the dopant's sites with the learned potential PET-MAD (158 atoms): 685 s on 16 vCPUs (AMD EPYC).", "r²SCAN single point in our DFT code, 24 runs (2 to 158 atoms): 4 to 325 s each on 16 vCPUs (AMD EPYC).", "HSE06 single point in our DFT code, 6 runs (158 atoms): 80 to 267 s each on 16 vCPUs (AMD EPYC).", "HSE06 single point in our DFT code, 4 runs (158 atoms): 114 to 135 s each on 32 vCPUs (AMD EPYC).", "r²SCAN relaxation in our DFT code, 4 runs (632 atoms): 343 to 1,084 s each on 60 vCPUs (AMD EPYC, Intel Xeon).", "r²SCAN single point in our DFT code, 4 runs (632 atoms): 129 to 461 s each on 32 vCPUs (AMD EPYC).", "r²SCAN band edges of a bulk crystal in our DFT code, 2 runs (2 atoms): 4 to 5 s each on 16 vCPUs (AMD EPYC).", "HSE06 band edges of a bulk crystal in our DFT code (2 atoms): 6 s on 16 vCPUs (AMD EPYC)."]}